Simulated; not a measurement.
{"formula": "PdSb2", "space_group": "Pa-3", "property": "surface energy and work function", "of": {"face": "(1 1 0)", "termination": "half a plane of Sb, with PdSb at 1.14 Å beneath it as cut"}, "method": {"name": "r²SCAN on a slab", "program": "dft", "known_error": "In our r²SCAN tests, work functions were 0.2 eV too low on average and up to 0.7 (37 faces of 16 crystals), and five elements' mean surface energies within 21% of measurement; compounds' are untested."}, "notes": ["The surface stress is rough: in our test on one face of a metal, it went from 0.8 to 1.9 N/m with the mesh and the thickness.", "The cut leaves half of one plane on each side, and a face that ends in a whole plane can have very different values.", "The cut breaks 10.0 Pd–Sb (2.70 Å) and 3.3 Sb–Sb (2.85 Å) bonds per nm², for the two new faces together.", "The slab is bare and stoichiometric. A learned potential (PET-OMat) chose its cut and starting positions, from which r²SCAN relaxed it. A reconstruction may have been missed, and no other thickness was tried.", "The values leave out spin–orbit coupling."], "caution": "Some of these results are doubtful; see the notes after them.", "structure": {"cell": {"a": 6.525}, "sites": [["Pd", "4a", 0, 0, 0], ["Sb", "8c", 0.3741, 0.3741, 0.3741]], "relaxed_in": "r²SCAN", "starting_structure": "a measured one from the Crystallography Open Database", "slab": {"atoms": 36, "thickness_A": 13.8, "surface_cell": {"a": 6.53, "b": 9.23, "gamma": 90.0}}}, "values": {"surface_energy_J_per_m2": 0.91, "work_function_eV": 4.48, "tensile_surface_stress_averaged_over_directions_N_per_m": -0.3, "outer_atoms_move_out_from_slab_middle_A": {"Sb": -0.85}}, "ground_state": {"method": "r²SCAN", "program": "dft", "energy_above_hull_meV_per_atom": 0, "magnetic_order": "none"}, "notes_on_the_results": {"notes": ["Relaxing forms new Pd–Sb bonds of 2.98 Å in place of severed ones.", "It moves Sb atoms by up to 1.1 Å, so the values are of a face that has rearranged, and may no longer end as it was cut.", "Another cut of this face gives 0.91 J/m², as the mean of its two sides."]}, "run_times": {"this_property": ["The learned potential PET-OMat, first guess at the structure, which DFT may not use (12 atoms): 8 s on 4 vCPUs (AMD EPYC).", "The learned potential PET-OMat, screening and relaxations of candidate slabs, 3 runs (at most 112 atoms): from 65 s (1 face) to 8.7 min (8 faces) on 16 vCPUs, summing to 11 min.", "r²SCAN relaxation in a fixed cell, 6 runs (cell with vacuum): from 31 s (36 atoms, 16 k-points, 6 steps) to 12 min (72 atoms, 12 k-points, 9 steps) on 16 vCPUs (AMD EPYC), summing to 18 min.", "r²SCAN single point, 9 runs: from 26 s (36 atoms, 36 k-points, cell with vacuum) to 4.3 min (72 atoms, 24 k-points, cell with vacuum) on 16 vCPUs (AMD EPYC), summing to 13 min.", "r²SCAN single point (12 atoms, 648 k-points): 62 s on 4 vCPUs (AMD EPYC).", "Together these used 11 vCPU-hours.", "These runs were for 6 cuts of its faces together."]}}